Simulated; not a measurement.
{"formula": "Ba2CaP2", "space_group": "P2_1/c", "property": "Bader charges", "method": {"name": "r²SCAN+rVV10, with Bader's analysis of the density", "program": "our DFT code", "known_error": "In our tests on over 100 crystals, our DFT code's and VASP's mean charges of an element differed by 0.01 e in the median, and by about 0.3 e at most, in perchlorates, where our DFT code's match a calculation with all the electrons."}, "notes": ["Sites are numbered by element in the order of the structure's list, and are given only where an element's atoms differ by 0.05 e or more.", "A Bader charge is not an oxidation state: in a salt it's usually smaller, and in an alloy it also counts how the atoms share the space.", "Our own script averages the atoms' charges, and gives any maximum of the density on a bond between two like atoms of a non-metal or metalloid to those atoms.", "The remaining notes are on the crystal's structure and ground state.", "The gap in r²SCAN+rVV10 is typically 20 to 30% too narrow, by our tests."], "values": {"mean_charges_e": {"Ba": 1.31, "Ca": 1.36, "P": -1.99}, "charges_of_unlike_sites_e": {"P1": -1.95, "P2": -2.03}, "mean_basin_volumes_Å3": {"Ba": 31.1, "Ca": 14.7, "P": 44.2}}, "structure": {"cell": {"a": 9.844, "b": 8.286, "c": 8.182, "beta": 97.67}, "sites": [["Ba", "4e", 0.0726, 0.2264, 0.0342], ["Ba", "4e", 0.3221, 0.6577, 0.943], ["Ca", "4e", 0.3758, 0.0934, 0.8509], ["P", "4e", 0.127, 0.5631, 0.2392], ["P", "4e", 0.4063, 0.1124, 0.1996]], "relaxed_in": "r²SCAN+rVV10", "starting_structure": "a calculated one from the Alexandria database"}, "ground_state": {"method": "r²SCAN+rVV10", "program": "our DFT code", "energy_above_hull_meV_per_atom": 0, "magnetic_order": "none"}, "run_times": {"this_property": ["Our DFT code, r²SCAN+rVV10 single point with Bader charges (20 atoms, 60 k-points): 23 s on 16 vCPUs (AMD EPYC)."]}}